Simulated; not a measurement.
{"material": "amorphous SiO₂/largely crystalline HfO₂ with an oxide layer of 50% Po and 50% Y, at 3.6×10¹⁴ cations/cm²", "family": "thinner and thicker dipole layers between amorphous silica and largely crystalline hafnia", "design": {"dopant": "Y", "codopant": "Po", "share": 50, "cations": 4}, "added_cations_1e14_per_cm2": {"Po": 1.81, "Y": 1.81}, "method": "Learned potentials made this structure. NEP89 quenched the two films, and PET-MAD relaxed them, and then, with every mass set to 25 u, melted the middle of the stack at 5000 K, held it at 3200 K for 4.5 ps, cooled it to 1400 K in 9 ps and then to 100 K, and relaxed it. r²SCAN at 500 eV (PAW, Γ point, dipole correction) then relaxed it for up to 12 steps, towards 0.12 eV/Å. Atoms tagged 0 stayed where the potentials put them, and those tagged 2 moved as one body. The undoped stacks' and crystalline oxides' values were calculated beforehand in the DFT code, with the same PAW files. A threshold shift is the vacuum step of a blank, which is the same stack with a layer of HfO₂, less this stack's. The blank's layer has as many cations as this one. What HSE06 adds to the blank is taken from a blank with eight. No cell was tested for whether bonds still join the silica to the hafnia.", "check_against_measurements": "At this dose the method failed its check. With La, Al and Y, mean shifts from the blank were 0.165 V off, where predicting no shift gives 0.166, though the three came out in the measured order. From the stack with no layer, which wasn't the check's zero, they were 0.05 V off. The measured values were interpolated or scaled from other doses, and the other elements and quantities are unchecked at this one. No measured shift was compared for Po. Measured with Y alone, in other stacks: −0.14 V for 0.1 nm of its oxide, and −0.22 V for 0.7 nm (Zheng et al., IEEE Transactions on Electron Devices, 2022).", "limits": "There is no silicon channel, gate metal or fixed charge, and the layer was put at the interface by hand. The potentials have no explicit long-range electrostatics. PET-MAD's energies favour large dipoles more than r²SCAN's do, so it probably exaggerates differences between layers. The slab's free faces can set its gap. The melt's height is fixed by an assumed volume for each oxide, which the added thickness mostly repeats.", "note": "This is one small glass. Its step scatters from glass to glass by 0.6 to 1.2 V, depending on the layer, so only the mean of many is a prediction. A state's shares are as the DFT code divides it among the atoms, and another division would give other shares.", "zero_of_the_shifts": "The blank only adds HfO₂ to HfO₂, which should shift nothing, yet its vacuum step lies 0.21 ± 0.05 V from that of the stack with no layer, for an unknown cause. So the zero of these shifts is unsure by about that much, and those from the blank were mostly more negative than the measured ones.", "threshold_shift_of_all_cells_V": {"mean": -0.517, "standard_error": 0.073, "cells": 127, "mean_from_the_stack_with_no_layer": -0.297}, "r2SCAN": {"vacuum_step_hafnia_less_silica_eV": -2.09, "slab_gap_eV": 3.443, "highest_filled_state_shares": {"O": 0.94, "Si": 0.04, "Hf": 0.01, "Y": 0.02, "Po": 0.0}, "lowest_empty_state_shares": {"O": 0.47, "Si": 0.03, "Hf": 0.07, "Y": 0.0, "Po": 0.43}, "threshold_shift_V": 0.452, "largest_force_left_eV_per_angstrom": 0.081, "dopants": {"Po": {"effective_coordination_number": 3.08, "oxygen_bond_angstrom": 2.008, "share_of_its_oxygens_on_Si": 0.67, "share_of_its_oxygens_on_Hf": 0.33}, "Y": {"effective_coordination_number": 4.28, "oxygen_bond_angstrom": 2.182, "share_of_its_oxygens_on_Si": 0.62, "share_of_its_oxygens_on_Hf": 0.5}}, "Si_O_Si_bridges": 38, "oxygens_on_one_Si": 20, "O_O_bonds": 0}, "HSE06_on_that_structure": {"vacuum_step_hafnia_less_silica_eV": -2.26, "slab_gap_eV": 4.512}, "structure_from_the_learned_potentials": {"cell_angstrom": [10.5, 10.5, 28.0], "elements": "O O Si O Si O Si O O O O Si O Si O O Si O O O O O O Si O O O O Si O O O Si Si Si O O Si O O Si O Si O O Si Si O O Si O Si Si O Si Si O O O O O O O O O O O Si O O Si Si O O Hf Hf O O O Hf Hf O O O O Hf Hf O Hf O Hf Hf O O O O O O O Hf Hf O O O O O O O O O Hf Hf O O O Hf Hf O O Hf O Hf O O O O Hf O Hf Hf O Hf Hf O O O O O Hf O Hf O O O Y Po O Y O O O O O O Po", "tags": "00001100111011010101000000110000100001011011001110101111010001100100101011122122111212212221211121221111211112211212122221222111222112221212122111111111111", "positions_angstrom": [[2.664, 7.051, 7.519], [5.564, 3.476, 7.991], [6.219, 0.589, 7.021], [2.446, 10.055, 8.931], [4.016, 4.228, 11.768], [8.312, 8.825, 11.656], [6.163, 3.412, 6.49], [1.375, 8.033, 5.486], [8.603, 3.251, 11.894], [7.338, 6.912, 10.274], [0.238, 8.967, 16.073], [8.824, 4.387, 7.308], [3.32, 5.701, 11.746], [6.435, 0.53, 14.535], [7.292, 1.156, 8.133], [2.754, 3.248, 12.06], [5.41, 6.345, 5.997], [4.27, 7.212, 9.722], [6.736, 7.254, 5.687], [0.257, 9.289, 10.636], [0.376, 8.959, 7.738], [8.032, 5.595, 7.988], [9.531, 3.603, 8.548], [0.558, 3.048, 8.57], [3.46, 4.846, 8.569], [6.916, 9.828, 6.286], [5.19, 10.302, 13.864], [7.046, 1.469, 10.851], [0.179, 8.973, 6.14], [4.008, 6.889, 5.303], [3.392, 2.081, 8.591], [5.607, 4.732, 5.673], [1.214, 3.451, 11.668], [7.649, 8.38, 6.478], [3.836, 6.4, 8.446], [9.908, 4.815, 6.168], [5.872, 1.86, 6.024], [9.368, 9.939, 11.099], [5.21, 6.528, 7.595], [1.708, 7.491, 9.972], [9.995, 5.583, 15.583], [7.77, 8.082, 8.088], [6.909, 8.342, 10.974], [9.818, 7.148, 9.327], [9.162, 8.438, 5.84], [3.307, 0.58, 7.968], [8.28, 6.858, 8.951], [10.17, 4.651, 14.235], [0.64, 4.993, 11.811], [0.934, 4.253, 6.062], [0.521, 2.419, 12.738], [4.21, 3.451, 8.854], [7.335, 0.474, 9.604], [6.399, 9.616, 9.942], [0.498, 8.322, 9.27], [7.989, 1.763, 12.154], [0.987, 2.714, 5.44], [4.66, 3.616, 10.406], [1.383, 4.032, 7.592], [1.86, 5.415, 5.429], [4.829, 0.07, 7.717], [0.995, 2.968, 10.122], [8.853, 10.48, 9.666], [2.594, 0.757, 6.513], [7.766, 3.491, 6.509], [5.14, 4.147, 12.9], [0.278, 0.039, 5.633], [2.464, 6.873, 5.899], [5.672, 8.184, 11.923], [0.528, 1.597, 7.822], [1.315, 8.923, 14.835], [1.073, 1.298, 6.292], [2.899, 3.937, 17.852], [10.078, 6.888, 18.924], [5.624, 5.108, 14.548], [2.332, 8.728, 22.277], [0.861, 8.731, 20.883], [1.98, 8.739, 18.235], [8.832, 8.739, 20.676], [2.333, 1.726, 22.276], [6.614, 8.595, 18.716], [5.272, 3.316, 18.981], [5.712, 8.584, 16.917], [1.186, 10.479, 22.697], [2.199, 3.091, 15.112], [2.332, 5.224, 22.274], [10.249, 3.477, 21.161], [3.547, 6.334, 17.271], [7.586, 5.229, 22.261], [3.63, 6.976, 22.646], [4.995, 6.978, 21.171], [9.537, 1.754, 18.53], [3.629, 10.477, 22.652], [3.02, 8.51, 12.196], [7.521, 4.657, 14.125], [6.188, 7.069, 14.684], [8.832, 1.728, 20.679], [7.817, 1.919, 17.773], [0.864, 5.226, 20.878], [4.993, 10.478, 21.173], [5.06, 5.181, 18.206], [8.29, 8.51, 17.616], [9.324, 4.681, 16.737], [9.05, 6.868, 15.282], [3.578, 8.732, 20.691], [1.01, 5.9, 16.058], [9.974, 3.601, 19.118], [7.576, 9.869, 14.878], [5.908, 10.421, 18.981], [6.108, 8.729, 20.877], [4.996, 3.477, 21.17], [8.906, 5.299, 18.539], [7.026, 5.754, 18.177], [6.11, 1.726, 20.884], [5.136, 4.398, 16.357], [10.251, 6.978, 21.159], [0.031, 8.684, 18.021], [8.883, 6.981, 22.629], [6.44, 10.476, 22.695], [7.585, 8.729, 22.262], [8.836, 5.23, 20.676], [1.834, 6.95, 11.913], [1.185, 3.478, 22.697], [8.881, 10.481, 22.639], [3.582, 1.725, 20.69], [10.079, 10.37, 19.034], [2.707, 4.89, 15.97], [3.704, 5.873, 14.556], [7.587, 1.727, 22.267], [10.247, 10.481, 21.164], [3.63, 3.474, 22.646], [3.616, 8.257, 17.336], [5.808, 1.616, 17.802], [6.11, 5.229, 20.876], [6.441, 3.482, 22.692], [1.188, 6.975, 22.692], [2.85, 8.635, 15.5], [8.88, 3.48, 22.632], [7.551, 8.134, 15.709], [3.582, 5.224, 20.69], [2.508, 2.188, 18.534], [0.864, 1.729, 20.882], [6.442, 6.98, 22.69], [1.411, 10.493, 14.25], [3.895, 9.085, 10.346], [0.673, 1.885, 14.682], [5.09, 7.225, 19.059], [4.496, 8.317, 13.769], [7.196, 1.608, 13.537], [1.007, 7.821, 13.679], [3.8, 1.09, 17.725], [5.998, 1.305, 15.889], [0.823, 1.775, 17.548], [9.23, 0.672, 12.14], [8.86, 5.073, 12.713]]}, "structure_after_r2SCAN": {"cell_angstrom": [10.5, 10.5, 28.0], "elements": "O O Si O Si O Si O O O O Si O Si O O Si O O O O O O Si O O O O Si O O O Si Si Si O O Si O O Si O Si O O Si Si O O Si O Si Si O Si Si O O O O O O O O O O O Si O O Si Si O O Hf Hf O O O Hf Hf O O O O Hf Hf O Hf O Hf Hf O O O O O O O Hf Hf O O O O O O O O O Hf Hf O O O Hf Hf O O Hf O Hf O O O O Hf O Hf Hf O Hf Hf O O O O O Hf O Hf O O O Y Po O Y O O O O O O Po", "tags": "00001100111011010101000000110000100001011011001110101111010001100100101011122122111212212221211121221111211112211212122221222111222112221212122111111111111", "positions_angstrom": [[2.664, 7.051, 7.519], [5.564, 3.476, 7.991], [6.219, 0.589, 7.021], [2.446, 10.055, 8.931], [4.039, 4.243, 11.762], [8.316, 8.8, 11.651], [6.163, 3.412, 6.49], [1.375, 8.033, 5.486], [8.601, 3.212, 11.935], [7.336, 6.893, 10.271], [0.248, 8.948, 16.047], [8.824, 4.387, 7.308], [3.35, 5.716, 11.748], [6.46, 0.462, 14.556], [7.292, 1.156, 8.133], [2.78, 3.269, 12.076], [5.41, 6.345, 5.997], [4.262, 7.221, 9.721], [6.736, 7.254, 5.687], [0.259, 9.258, 10.639], [0.376, 8.959, 7.738], [8.032, 5.595, 7.988], [9.531, 3.603, 8.548], [0.558, 3.048, 8.57], [3.46, 4.846, 8.569], [6.916, 9.828, 6.286], [5.235, 10.145, 13.963], [7.053, 1.454, 10.838], [0.179, 8.973, 6.14], [4.008, 6.889, 5.303], [3.392, 2.081, 8.591], [5.607, 4.732, 5.673], [1.241, 3.452, 11.656], [7.649, 8.38, 6.478], [3.836, 6.4, 8.446], [9.908, 4.815, 6.168], [5.872, 1.86, 6.024], [9.375, 9.917, 11.102], [5.21, 6.528, 7.595], [1.699, 7.465, 9.949], [10.053, 5.564, 15.544], [7.77, 8.082, 8.088], [6.911, 8.327, 10.959], [9.811, 7.137, 9.328], [9.162, 8.438, 5.84], [3.307, 0.58, 7.968], [8.274, 6.854, 8.945], [10.204, 4.577, 14.231], [0.648, 4.985, 11.813], [0.934, 4.253, 6.062], [0.562, 2.385, 12.703], [4.21, 3.451, 8.854], [7.345, 0.458, 9.593], [6.416, 9.601, 9.931], [0.49, 8.307, 9.257], [7.978, 1.721, 12.157], [0.987, 2.714, 5.44], [4.666, 3.613, 10.402], [1.383, 4.032, 7.592], [1.86, 5.415, 5.429], [4.829, 0.07, 7.717], [1.027, 2.976, 10.111], [8.864, 10.468, 9.671], [2.594, 0.757, 6.513], [7.766, 3.491, 6.509], [5.188, 4.164, 12.873], [0.278, 0.039, 5.633], [2.464, 6.873, 5.899], [5.681, 8.171, 11.914], [0.528, 1.597, 7.822], [1.328, 8.908, 14.808], [1.073, 1.298, 6.292], [2.877, 3.893, 17.83], [10.11, 6.852, 18.889], [5.669, 5.058, 14.553], [2.336, 8.695, 22.234], [0.866, 8.698, 20.841], [1.996, 8.709, 18.202], [8.837, 8.706, 20.633], [2.338, 1.693, 22.234], [6.623, 8.557, 18.669], [5.271, 3.291, 18.958], [5.737, 8.532, 16.878], [1.191, 10.446, 22.655], [2.232, 3.039, 15.095], [2.337, 5.191, 22.232], [10.254, 3.444, 21.118], [3.558, 6.296, 17.255], [7.591, 5.197, 22.218], [3.635, 6.944, 22.604], [5.0, 6.946, 21.128], [9.529, 1.72, 18.486], [3.634, 10.444, 22.609], [3.021, 8.483, 12.172], [7.566, 4.57, 14.178], [6.256, 7.008, 14.646], [8.837, 1.696, 20.636], [7.797, 1.902, 17.767], [0.869, 5.194, 20.835], [4.998, 10.445, 21.131], [5.065, 5.158, 18.194], [8.31, 8.43, 17.587], [9.394, 4.682, 16.717], [9.091, 6.828, 15.203], [3.583, 8.699, 20.648], [1.07, 5.886, 15.998], [9.973, 3.563, 19.078], [7.67, 9.885, 14.936], [5.903, 10.386, 18.927], [6.112, 8.697, 20.835], [5.001, 3.445, 21.128], [8.93, 5.273, 18.507], [7.04, 5.704, 18.142], [6.115, 1.694, 20.842], [5.125, 4.353, 16.353], [10.256, 6.946, 21.117], [0.048, 8.653, 17.989], [8.888, 6.949, 22.586], [6.444, 10.444, 22.653], [7.59, 8.697, 22.22], [8.84, 5.198, 20.633], [1.826, 6.934, 11.88], [1.19, 3.446, 22.655], [8.886, 10.448, 22.596], [3.587, 1.692, 20.648], [10.09, 10.34, 18.994], [2.748, 4.847, 15.944], [3.755, 5.858, 14.55], [7.592, 1.694, 22.224], [10.252, 10.448, 21.121], [3.635, 3.441, 22.604], [3.624, 8.217, 17.299], [5.787, 1.596, 17.778], [6.115, 5.197, 20.834], [6.445, 3.449, 22.649], [1.193, 6.943, 22.649], [2.85, 8.585, 15.474], [8.885, 3.447, 22.589], [7.594, 8.104, 15.664], [3.586, 5.192, 20.648], [2.481, 2.149, 18.506], [0.868, 1.697, 20.839], [6.446, 6.948, 22.648], [1.455, 10.486, 14.255], [3.892, 9.104, 10.333], [0.716, 1.858, 14.631], [5.104, 7.193, 19.024], [4.488, 8.187, 13.739], [7.151, 1.538, 13.515], [1.001, 7.812, 13.652], [3.782, 1.061, 17.706], [6.0, 1.282, 15.877], [0.812, 1.743, 17.49], [9.228, 0.64, 12.156], [8.868, 5.003, 12.763]]}, "run_times": ["melt and quench of 2 cells with the learned potential PET-MAD, 64 runs (155 atoms): 2,011 to 4,575 s each on 4 vCPUs (AMD EPYC, Intel Xeon).", "r²SCAN relaxation, 128 runs (155 atoms): 317 to 1,698 s each on 16 vCPUs (AMD EPYC, Intel Xeon).", "HSE06 single point, 4 runs (155 atoms): 602 to 861 s each on 16 vCPUs (AMD EPYC)."]}